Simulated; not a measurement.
{"formula": "Ba(NH3)2(BH4)2", "space_group": "Pnc2", "property": "spin–orbit splittings at the band edges", "method": {"name": "r²SCAN with spin–orbit coupling", "program": "dft", "known_error": "In our tests on 11 semiconductors with no atom heavier than tellurium, r²SCAN's split-off energies were typically 5% under the measured ones (in Carrier and Wei, arXiv:cond-mat/0403409), while its gaps are usually too narrow, and its spin splittings have had only one test against measurement (Sakano et al., arXiv:1205.3005)."}, "notes": ["The bands, and so the gap, were made self-consistent with spin–orbit coupling, with no atom moved.", "The remaining notes are on the crystal's structure and ground state.", "The gap in r²SCAN+rVV10 is typically 20 to 30% too narrow, by our tests."], "structure": {"cell": {"a": 6.652, "b": 6.598, "c": 8.256}, "sites": [["Ba", "2a", 0, 0, 0.0142], ["B", "4c", 0.2265, 0.2538, 0.2597], ["N", "4c", 0.3136, 0.6999, 0.0123], ["H", "4c", 0.1187, 0.1458, 0.6699], ["H", "4c", 0.1164, 0.1536, 0.3486], ["H", "4c", 0.2667, 0.5661, 0.964], ["H", "4c", 0.333, 0.1393, 0.1818], ["H", "4c", 0.3293, 0.1305, 0.8404], ["H", "4c", 0.3646, 0.6649, 0.125], ["H", "4c", 0.4387, 0.7596, 0.449]], "relaxed_in": "r²SCAN+rVV10", "starting_structure": "a measured one from the Crystallography Open Database"}, "values": {"r²SCAN_gap_without_the_coupling_eV": 5.94, "r²SCAN_gap_with_the_coupling_eV": 5.93, "valence_top_at": "Γ", "conduction_bottom_at": "Γ", "valence_spin_splitting_meV": 0, "valence_spin_splitting_coefficient_α_eV_Å": "under 0.05", "conduction_spin_splitting_meV": 0, "conduction_spin_splitting_coefficient_α_eV_Å": "under 0.05"}, "ground_state": {"method": "r²SCAN+rVV10", "program": "dft", "energy_above_hull_meV_per_atom": 2, "magnetic_order": "none"}, "notes_on_the_results": {"notes": ["Without the coupling, neither edge is a threefold level that lies clear of the other bands, so no split-off energy is given.", "Spins at the valence edge: the band's two branches lie within 1 meV of each other. Near Γ they have no splitting that is linear in k, or one with a coefficient under 0.05 eV Å.", "Spins at the conduction edge: the band's two branches lie within 1 meV of each other. Near Γ they have no splitting that is linear in k, or one with a coefficient under 0.05 eV Å. The fit gives about 0.006, which is too small to be resolved here.", "The remaining notes are on the crystal's structure and ground state.", "Its volume ends 9% smaller than in the measured structure from which it began. The calculation leaves out thermal and zero-point expansion."]}, "run_times": {"this_property": ["r²SCAN single point (38 atoms, 36 k-points): 16 s on 4 vCPUs (AMD EPYC).", "r²SCAN single point (38 atoms, 96 k-points): 12 s on 16 vCPUs (AMD EPYC).", "r²SCAN single point with band energies (38 atoms, 36 k-points, bands at 66 k-points): 17 s on 16 vCPUs (AMD EPYC).", "r²SCAN single point with band energies (38 atoms, 36 k-points, bands at 5 k-points): 19 s on 4 vCPUs (AMD EPYC).", "r²SCAN+SOC single point with band energies (38 atoms, 36 k-points, with a search for the band edges over many further k-points): 66 s on 16 vCPUs (AMD EPYC).", "Together these used 28 vCPU-minutes."]}}